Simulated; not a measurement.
{"formula": "Li2SeCl6", "space_group": "R-3", "property": "relaxed structure and formation energy", "method": {"name": "r²SCAN+rVV10", "program": "dft", "known_error": "On layered crystals in our tests, it missed measured formation enthalpies by 0.08 eV per atom and volumes by 1.9% on average. Its competing phases and elements may have used any of our builds. Put on one zero, their energies agreed within 0.13 meV per atom in nine of ten, but about one magnetic run in fifty ended in another state."}, "notes": ["A learned potential took the relaxation's first steps, and DFT finished it. No distortion of lower symmetry was looked for, except any that an order of spins or orbitals brings, so the crystal may be unstable against one.", "The hull is built from a list of measured and predicted phases of these elements, in the same method. Most of those were relaxed by a learned potential and then loosely by DFT, which in a few left the potential's cell as it was.", "The formation energy is relative to bcc Li, trigonal Se and Cl₂ molecules.", "Our list of phases has no other structure of this formula, so none was compared.", "The gap of a halide in r²SCAN+rVV10 is typically 25 to 35% too narrow, by our tests."], "values": {"formation_energy_eV_per_atom": -1.22, "energy_above_hull_meV_per_atom": 15, "cohesive_energy_eV_per_atom": 2.76, "band_gap_eV": 3.21, "gap_is_direct": false, "least_direct_gap_eV": 3.28, "density_g_per_cm3": 2.61, "volume_Å3_per_atom": 21.56, "magnetic_order": "none", "dimensions_of_bonding": 2, "is_polar": false, "nearest_neighbours_Å": {"Se–Cl": 2.42, "Li–Cl": 2.53}, "neighbours": {"Li": "6 Cl at 2.53 Å [LiCl₆ octahedron, angles 85 to 94°]", "Se": "6 Cl at 2.42 Å [SeCl₆ octahedron]", "Cl": "1 Se at 2.42 Å and 2 Li at 2.53 Å"}, "shortest_distances_of_other_pairs_Å": {"Li–Li": 3.59}, "lowest_mixture_of_other_formulas": [{"formula": "SeCl4", "space_group": "C2/c", "share_of_atoms": 0.556, "formation_energy_eV_per_atom": -0.523, "structure_is_from": "the Materials Project"}, {"formula": "LiCl", "space_group": "Fm-3m", "share_of_atoms": 0.444, "formation_energy_eV_per_atom": -2.126, "structure_is_from": "the Materials Project"}], "energy_above_that_mixture_meV_per_atom": 15}, "structure": {"cell": {"a": 6.22, "c": 17.379}, "sites": [["Li", "6c", 0, 0, 0.3322], ["Se", "3a", 0, 0, 0], ["Cl", "18f", -0.0032, 0.3173, 0.9204]], "relaxed_in": "r²SCAN+rVV10", "before_relaxation": {"source": "a calculated one, made by putting other elements into a structure from the Materials Project or the Crystallography Open Database and relaxing it with the learned potential PET-OMat", "space_group": "R-3", "cell": {"a": 6.381, "c": 19.064}, "sites": [["Li", "6c", 0, 0, 0.3329], ["Se", "3a", 0, 0, 0], ["Cl", "18f", 0.0003, 0.315, 0.9278]]}}, "notes_on_the_results": {"notes": ["Through its 6 Cl, Li shares edges with 3 Li and 3 Se. Through its 6 Cl, Se shares edges with 6 Li.", "The strongest bonds, judged by their lengths, form layers, and the shortest contact between those is Cl–Cl at 3.64 Å.", "No moments survive from a start with parallel spins.", "The band gap is indirect, from a point near k = (0, 0.25, 0.6) to the zone-boundary point k = (0.5, 0, 0.5). The least direct gap lies at a point near k = (0.29, −0.06, 0.31). Here k is in the reciprocal axes of the conventional cell."]}, "run_times": {"relaxation_and_ground_state": ["r²SCAN+rVV10 single point (9 atoms, 4×4×4 k-mesh, spin-polarised): 6 s on 4 vCPUs (Intel Xeon).", "r²SCAN+rVV10 relaxation, 2 runs (9 atoms, 4×4×4 k-mesh): 10 s (2 steps) and 18 s (7 steps) on 4 vCPUs (Intel Xeon).", "r²SCAN+rVV10 relaxation (9 atoms, 6×6×6 k-mesh, 2 steps): 7 s on 16 vCPUs (Intel Xeon).", "r²SCAN+rVV10 single point with band energies, 3 runs (9 atoms, 4×4×4 k-mesh): from 7 s (bands at 15 k-points) to 15 s (bands at 52 k-points) on 4 vCPUs (Intel Xeon), summing to 32 s.", "Together these used 6.3 vCPU-minutes."]}}